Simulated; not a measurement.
{"material": "amorphous SiO₂/largely crystalline HfO₂ with an oxide layer of 50% In and 50% Zr", "family": "dipole layers between amorphous silica and largely crystalline hafnia", "design": {"dopant": "Zr", "codopant": "In", "share": 50}, "added_cations_1e14_per_cm2": {"In": 3.63, "Zr": 3.63}, "method": "Learned potentials made this structure. NEP89 quenched the two films, and PET-MAD relaxed them, and then, with every mass set to 25 u, melted the middle of the stack at 5000 K, held it at 3200 K for 4.5 ps, cooled it to 1400 K in 9 ps and then to 100 K, and relaxed it. r²SCAN at 500 eV (PAW, Γ point, dipole correction) then relaxed it for up to 12 steps, towards 0.12 eV/Å. Atoms tagged 0 stayed where the potentials put them, and those tagged 2 moved as one body. The undoped stacks' and crystalline oxides' values were calculated beforehand in the DFT code, with the same PAW files. A threshold shift is the vacuum step of a blank, which is the same stack with a layer of HfO₂, less this stack's.", "check_against_measurements": "This method missed its check: for six elements, differences between mean shifts were 0.32 V off, where 0.25 was allowed and predicting no change gives 0.44. That supports a large change's direction, and not its size. The other quantities are unchecked. No measured shift was compared for In. No measured shift was compared for Zr.", "limits": "There is no silicon channel, gate metal or fixed charge, and the layer was put at the interface by hand. The potentials have no explicit long-range electrostatics. PET-MAD's energies favour large dipoles more than r²SCAN's do, so it probably exaggerates differences between layers. The slab's free faces can set its gap. The melt's height is fixed by an assumed volume for each oxide, which the added thickness mostly repeats.", "note": "This is one small glass. Its step scatters from glass to glass by 0.6 to 1.2 V, depending on the layer, so only the mean of many is a prediction. A state's shares are as the DFT code divides it among the atoms, and another division would give other shares.", "zero_of_the_shifts": "The blank only adds HfO₂ to HfO₂, which should shift nothing, yet its vacuum step lies 0.26 ± 0.05 V from that of the stack with no layer, for an unknown cause. So the zero of these shifts is unsure by about that much, and those from the blank were mostly more negative than the measured ones. This layer's mean shift is negative from the blank and positive from the stack with no layer, so the calculation doesn't show which way it moves a threshold.", "threshold_shift_of_all_cells_V": {"mean": -0.121, "standard_error": 0.066, "cells": 128, "mean_from_the_stack_with_no_layer": 0.144}, "r2SCAN": {"vacuum_step_hafnia_less_silica_eV": -1.876, "slab_gap_eV": 3.448, "highest_filled_state_shares": {"Si": 0.0, "O": 0.96, "Hf": 0.04, "Zr": 0.0, "In": 0.0}, "lowest_empty_state_shares": {"Si": 0.03, "O": 0.51, "Hf": 0.03, "Zr": 0.06, "In": 0.37}, "threshold_shift_V": -0.207, "largest_force_left_eV_per_angstrom": 0.098, "dopants": {"In": {"effective_coordination_number": 4.4, "oxygen_bond_angstrom": 2.108, "share_of_its_oxygens_on_Si": 0.71, "share_of_its_oxygens_on_Hf": 0.35}, "Zr": {"effective_coordination_number": 4.79, "oxygen_bond_angstrom": 2.066, "share_of_its_oxygens_on_Si": 0.41, "share_of_its_oxygens_on_Hf": 0.55}}, "Si_O_Si_bridges": 39, "oxygens_on_one_Si": 18, "O_O_bonds": 0}, "structure_from_the_learned_potentials": {"cell_angstrom": [10.5, 10.5, 29.0], "elements": "Si Si Si O O Si O Si O O O O O Si O Si O Si O O O Si O O Si O O O O O Si Si Si O Si Si O Si O O O O Si O Si O O O O O Si Si O O O Si Si O O O Si O O Si O O O O O O O O Hf O O O Hf O O O O O O O O O O O Hf Hf O O O O Hf O Hf Hf Hf Hf Hf O O O O Hf O Hf O Hf Hf O O O O Hf O O Hf O Hf Hf Hf O O Hf Hf O Hf Hf O O O O Hf O O O O O O O O O O O Zr Zr O In O O O O O O Zr O Zr O O In In O O In", "tags": "1000001001111010101000100000111111001100000110100011111111101111011010001222122122122221111112211121212112121222112111222112211122122121112212211111111111111111111111", "positions_angstrom": [[5.423, 3.506, 12.878], [4.351, 6.326, 8.834], [2.448, 8.462, 7.986], [2.838, 4.144, 6.145], [7.627, 9.33, 5.288], [5.653, 1.527, 7.735], [5.211, 0.75, 9.025], [7.677, 0.293, 5.982], [6.146, 0.677, 6.416], [1.623, 0.646, 17.011], [6.989, 3.286, 12.426], [3.878, 6.335, 10.424], [7.556, 8.786, 11.682], [7.079, 5.138, 6.088], [0.713, 0.011, 14.673], [1.261, 4.443, 6.395], [8.961, 3.923, 14.055], [0.442, 7.311, 6.336], [5.055, 9.263, 10.569], [1.574, 8.473, 6.602], [0.241, 3.421, 5.594], [9.214, 2.897, 5.91], [8.771, 6.675, 12.704], [8.537, 1.519, 5.251], [8.112, 7.9, 5.918], [5.745, 7.101, 8.676], [7.882, 7.853, 7.539], [10.353, 6.924, 7.787], [10.405, 3.254, 10.231], [2.388, 3.704, 10.204], [0.246, 7.226, 9.389], [2.027, 0.558, 11.666], [3.046, 10.372, 16.742], [0.668, 5.81, 10.088], [7.291, 6.694, 8.528], [4.309, 4.074, 6.824], [5.692, 10.231, 12.963], [8.276, 2.704, 13.221], [3.362, 9.729, 8.333], [4.557, 2.524, 7.136], [8.149, 4.062, 5.526], [8.451, 0.153, 7.4], [8.473, 1.536, 8.268], [9.767, 7.967, 10.46], [4.169, 10.252, 9.651], [7.405, 5.312, 7.68], [1.463, 8.293, 9.273], [3.285, 7.091, 7.9], [7.002, 2.208, 8.338], [9.685, 7.836, 5.483], [5.923, 9.042, 11.94], [9.064, 8.144, 11.908], [7.774, 6.308, 10.019], [5.07, 2.792, 14.308], [9.332, 1.992, 12.252], [2.909, 3.294, 11.687], [9.988, 1.79, 10.783], [8.917, 1.186, 9.763], [2.145, 2.034, 12.363], [4.376, 4.826, 8.258], [0.884, 1.281, 15.694], [5.335, 5.14, 12.862], [4.505, 2.949, 11.67], [0.991, 4.291, 9.61], [0.984, 4.418, 8.015], [7.782, 1.496, 14.225], [0.579, 0.624, 10.946], [9.368, 2.627, 7.508], [2.295, 9.78, 12.584], [7.318, 6.586, 5.353], [1.026, 5.926, 5.758], [5.529, 4.662, 5.898], [2.858, 10.075, 19.928], [3.883, 6.499, 21.926], [6.37, 1.253, 23.685], [3.883, 9.999, 21.928], [8.919, 2.979, 19.717], [6.413, 6.5, 21.728], [1.166, 6.495, 21.749], [4.878, 2.868, 17.872], [6.37, 4.751, 23.683], [3.571, 1.246, 23.746], [10.085, 4.8, 20.089], [8.81, 8.247, 23.749], [1.125, 4.746, 23.706], [6.37, 8.256, 23.678], [9.14, 2.992, 21.934], [1.485, 9.045, 19.017], [5.845, 0.962, 18.396], [3.708, 6.965, 16.206], [9.296, 8.253, 20.225], [3.709, 5.044, 15.605], [7.315, 6.746, 18.237], [6.412, 10.006, 21.724], [2.422, 6.497, 23.329], [9.935, 9.038, 12.948], [3.527, 6.388, 19.579], [0.89, 4.869, 18.259], [10.258, 1.244, 22.229], [1.554, 8.604, 14.01], [7.663, 9.998, 23.313], [4.035, 8.254, 20.13], [1.167, 9.998, 21.748], [9.823, 1.191, 20.135], [0.328, 7.708, 15.45], [2.422, 2.995, 23.329], [7.3, 4.098, 16.794], [10.255, 4.744, 22.231], [5.382, 7.973, 16.234], [7.663, 6.497, 23.316], [2.422, 9.997, 23.329], [9.139, 9.995, 21.932], [9.387, 9.339, 17.767], [2.372, 3.497, 17.692], [6.415, 2.996, 21.726], [3.391, 3.0, 19.506], [4.808, 4.749, 20.02], [3.316, 7.494, 14.221], [7.663, 2.994, 23.315], [3.57, 8.247, 23.745], [5.001, 4.749, 22.21], [8.721, 6.398, 19.667], [8.76, 10.048, 19.521], [1.167, 2.991, 21.747], [3.886, 2.998, 21.93], [0.58, 8.194, 17.465], [6.218, 4.892, 18.262], [4.78, 1.286, 20.096], [5.0, 8.25, 22.207], [5.002, 1.249, 22.209], [2.533, 8.883, 16.247], [1.126, 8.248, 23.706], [8.809, 4.744, 23.747], [2.244, 4.79, 19.792], [10.256, 8.247, 22.231], [6.89, 9.688, 18.876], [7.596, 1.742, 18.9], [5.428, 7.56, 12.411], [1.126, 1.248, 23.706], [8.812, 1.243, 23.748], [6.371, 0.209, 16.566], [9.14, 6.496, 21.937], [3.569, 4.748, 23.744], [1.268, 6.886, 12.924], [10.14, 6.571, 18.242], [10.47, 4.958, 16.005], [7.049, 8.684, 16.963], [3.471, 3.16, 15.983], [4.66, 6.154, 17.946], [9.113, 10.317, 14.45], [9.81, 1.614, 15.932], [7.588, 4.588, 19.689], [2.726, 4.573, 12.66], [9.943, 3.384, 18.037], [3.126, 0.59, 10.506], [1.726, 2.559, 15.197], [3.477, 6.386, 12.432], [2.178, 6.616, 17.779], [9.075, 3.526, 16.144], [8.002, 8.885, 15.303], [3.83, 0.828, 15.692], [5.729, 0.748, 14.676], [6.873, 6.142, 11.829], [3.92, 10.294, 18.104], [2.254, 1.454, 19.784], [10.272, 6.005, 14.172]]}, "structure_after_r2SCAN": {"cell_angstrom": [10.5, 10.5, 29.0], "elements": "Si Si Si O O Si O Si O O O O O Si O Si O Si O O O Si O O Si O O O O O Si Si Si O Si Si O Si O O O O Si O Si O O O O O Si Si O O O Si Si O O O Si O O Si O O O O O O O O Hf O O O Hf O O O O O O O O O O O Hf Hf O O O O Hf O Hf Hf Hf Hf Hf O O O O Hf O Hf O Hf Hf O O O O Hf O O Hf O Hf Hf Hf O O Hf Hf O Hf Hf O O O O Hf O O O O O O O O O O O Zr Zr O In O O O O O O Zr O Zr O O In In O O In", "tags": "1000001001111010101000100000111111001100000110100011111111101111011010001222122122122221111112211121212112121222112111222112211122122121112212211111111111111111111111", "positions_angstrom": [[5.507, 3.686, 12.661], [4.351, 6.326, 8.834], [2.448, 8.462, 7.986], [2.838, 4.144, 6.145], [7.627, 9.33, 5.288], [5.653, 1.527, 7.735], [5.355, 0.609, 8.97], [7.677, 0.293, 5.982], [6.146, 0.677, 6.416], [1.684, 0.966, 16.777], [7.062, 3.442, 12.181], [3.895, 6.382, 10.412], [7.555, 9.007, 11.518], [7.079, 5.138, 6.088], [0.84, 0.338, 14.411], [1.261, 4.443, 6.395], [9.018, 4.167, 13.804], [0.442, 7.311, 6.336], [4.91, 9.248, 10.58], [1.574, 8.473, 6.602], [0.241, 3.421, 5.594], [9.214, 2.897, 5.91], [8.832, 6.979, 12.629], [8.537, 1.519, 5.251], [8.112, 7.9, 5.918], [5.745, 7.101, 8.676], [7.882, 7.853, 7.539], [10.353, 6.924, 7.787], [10.314, 3.368, 10.212], [2.324, 3.854, 10.196], [0.214, 7.298, 9.362], [2.137, 0.772, 11.495], [3.119, 10.715, 16.51], [0.558, 5.886, 10.096], [7.291, 6.694, 8.528], [4.309, 4.074, 6.824], [5.708, 10.467, 12.76], [8.318, 2.906, 13.056], [3.362, 9.729, 8.333], [4.557, 2.524, 7.136], [8.149, 4.062, 5.526], [8.451, 0.153, 7.4], [8.473, 1.536, 8.268], [9.717, 8.141, 10.319], [4.175, 10.292, 9.606], [7.405, 5.312, 7.68], [1.477, 8.305, 9.274], [3.285, 7.091, 7.9], [7.002, 2.208, 8.338], [9.685, 7.836, 5.483], [5.933, 9.186, 11.857], [9.07, 8.413, 11.77], [7.835, 6.342, 9.994], [5.156, 3.029, 14.106], [9.387, 2.022, 12.225], [2.949, 3.485, 11.634], [10.002, 1.872, 10.722], [8.917, 1.202, 9.766], [2.249, 2.183, 12.294], [4.376, 4.826, 8.258], [0.99, 1.61, 15.437], [5.428, 5.304, 12.73], [4.545, 3.161, 11.484], [0.918, 4.387, 9.604], [0.984, 4.418, 8.015], [7.783, 1.789, 14.121], [0.684, 0.807, 10.796], [9.368, 2.627, 7.508], [2.427, 9.964, 12.349], [7.318, 6.586, 5.353], [1.026, 5.926, 5.758], [5.529, 4.662, 5.898], [2.971, 10.449, 19.666], [4.068, 6.92, 21.614], [6.555, 1.674, 23.373], [4.068, 10.42, 21.616], [9.044, 3.373, 19.433], [6.597, 6.921, 21.416], [1.35, 6.916, 21.437], [4.991, 3.233, 17.561], [6.554, 5.172, 23.37], [3.755, 1.667, 23.434], [10.223, 5.204, 19.789], [8.994, 8.668, 23.436], [1.309, 5.167, 23.393], [6.555, 8.677, 23.366], [9.324, 3.414, 21.622], [1.61, 9.399, 18.77], [5.975, 1.337, 18.12], [3.812, 7.331, 15.984], [9.411, 8.667, 19.92], [3.85, 5.41, 15.35], [7.425, 7.14, 17.954], [6.596, 10.428, 21.412], [2.606, 6.918, 23.017], [9.994, 9.334, 12.728], [3.645, 6.782, 19.31], [1.016, 5.245, 17.978], [10.442, 1.665, 21.916], [1.64, 8.893, 13.793], [7.847, 10.419, 23.001], [4.176, 8.655, 19.837], [1.351, 10.419, 21.436], [9.974, 1.605, 19.838], [0.386, 8.051, 15.231], [2.606, 3.416, 23.016], [7.414, 4.476, 16.516], [10.439, 5.165, 21.919], [5.46, 8.376, 15.988], [7.847, 6.918, 23.003], [2.606, 10.418, 23.017], [9.324, 10.416, 21.62], [9.495, 9.753, 17.489], [2.49, 3.871, 17.422], [6.599, 3.417, 21.414], [3.532, 3.394, 19.208], [4.956, 5.147, 19.729], [3.389, 7.829, 14.04], [7.847, 3.415, 23.003], [3.754, 8.668, 23.433], [5.186, 5.17, 21.897], [8.848, 6.805, 19.374], [8.868, 10.476, 19.231], [1.352, 3.412, 21.434], [4.07, 3.419, 21.618], [0.676, 8.592, 17.204], [6.347, 5.296, 17.978], [4.951, 1.725, 19.809], [5.185, 8.672, 21.895], [5.187, 1.67, 21.896], [2.613, 9.222, 16.032], [1.31, 8.669, 23.394], [8.993, 5.165, 23.434], [2.38, 5.179, 19.512], [10.44, 8.668, 21.919], [6.998, 10.064, 18.619], [7.749, 2.1, 18.609], [5.547, 7.712, 12.434], [1.311, 1.669, 23.394], [8.997, 1.664, 23.435], [6.463, 0.545, 16.328], [9.324, 6.917, 21.624], [3.753, 5.169, 23.432], [1.392, 7.128, 12.744], [10.244, 6.954, 17.944], [10.567, 5.27, 15.75], [7.148, 9.04, 16.712], [3.588, 3.517, 15.706], [4.781, 6.544, 17.689], [9.217, 10.66, 14.212], [9.908, 1.924, 15.667], [7.725, 4.988, 19.382], [2.806, 4.725, 12.656], [10.075, 3.742, 17.762], [3.222, 0.847, 10.324], [1.816, 2.908, 14.98], [3.572, 6.547, 12.388], [2.286, 6.987, 17.523], [9.174, 3.836, 15.893], [8.08, 9.227, 15.039], [3.876, 1.143, 15.431], [5.766, 0.98, 14.46], [6.988, 6.315, 11.812], [4.023, 10.68, 17.851], [2.421, 1.84, 19.512], [10.385, 6.318, 13.965]]}, "run_times": ["melt and quench of 2 cells with the learned potential PET-MAD, 64 runs (166 atoms): 2,356 to 4,833 s each on 4 vCPUs (AMD EPYC, Intel Xeon).", "r²SCAN relaxation, 128 runs (166 atoms): 92 to 1,070 s each on 16 vCPUs (AMD EPYC, Intel Xeon).", "HSE06 single point, 4 runs (166 atoms): 469 to 972 s each on 16 vCPUs (AMD EPYC, Intel Xeon)."]}